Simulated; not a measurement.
{"formula": "Ba4H4ICl3", "space_group": "P4mm", "property": "relaxed structure and formation energy", "method": {"name": "r²SCAN+rVV10", "program": "dft"}, "notes": ["A learned potential took the relaxation's first steps, and DFT finished it. No distortion of lower symmetry was looked for, except any that an order of spins or orbitals brings, so the crystal may be unstable against one.", "The values with spin–orbit coupling rest on a further run, with no atom moved. All the others leave it out.", "The hull is built from a list of measured and predicted phases of these elements, in the same method. Most of those were relaxed by a learned potential and then loosely by DFT, which in a few left the potential's cell as it was.", "The formation energy leaves out zero-point energy, which matters with so much hydrogen.", "A label such as Ba1 counts that element's sites, in the structure's order.", "The formation energy is relative to bcc Ba, H₂ molecules, solid I₂ and Cl₂ molecules.", "Our list of phases has no other structure of this formula, so none was compared.", "The gap in r²SCAN+rVV10 is typically 20 to 30% too narrow, by our tests."], "structure": {"cell": {"a": 4.435, "c": 15.034}, "sites": [["Ba", "1a", 0, 0, 0], ["Ba", "1a", 0, 0, 0.4687], ["Ba", "1b", 0.5, 0.5, 0.1928], ["Ba", "1b", 0.5, 0.5, 0.663], ["H", "2c", 0.5, 0, 0.0994], ["H", "2c", 0.5, 0, 0.5696], ["I", "1a", 0, 0, 0.764], ["Cl", "1a", 0, 0, 0.261], ["Cl", "1b", 0.5, 0.5, 0.4091], ["Cl", "1b", 0.5, 0.5, 0.9372]], "relaxed_in": "r²SCAN+rVV10", "before_relaxation": {"source": "a calculated one, made by putting other elements into a structure from the Materials Project or the Crystallography Open Database and relaxing it with the learned potential PET-OMat", "space_group": "P4mm", "cell": {"a": 4.459, "c": 15.695}, "sites": [["Ba", "1a", 0, 0, 0], ["Ba", "1a", 0, 0, 0.4649], ["Ba", "1b", 0.5, 0.5, 0.191], ["Ba", "1b", 0.5, 0.5, 0.6557], ["H", "2c", 0.5, 0, 0.0993], ["H", "2c", 0.5, 0, 0.5643], ["I", "1a", 0, 0, 0.7603], ["Cl", "1a", 0, 0, 0.2623], ["Cl", "1b", 0.5, 0.5, 0.4059], ["Cl", "1b", 0.5, 0.5, 0.9413]]}}, "values": {"formation_energy_eV_per_atom": -1.785, "energy_above_hull_meV_per_atom": 19, "cohesive_energy_eV_per_atom": 3.75, "band_gap_eV": 3.45, "gap_is_direct": true, "least_direct_gap_eV": 3.45, "density_g_per_cm3": 4.42, "volume_Å3_per_atom": 24.64, "magnetic_order": "none", "formation_energy_with_spin_orbit_eV_per_atom": -1.783, "band_gap_with_spin_orbit_eV": 3.42, "least_direct_gap_with_spin_orbit_eV": 3.42, "dimensions_of_bonding": 3, "is_polar": true, "nearest_neighbours_Å": {"Ba–H": 2.62, "Ba–Cl": 3.12, "Ba–I": 3.48}, "neighbours": {"Ba1": "4 H at 2.67 Å, 4 Cl at 3.28 Å and 1 I at 3.55 Å [1 more Cl at 3.92 Å]", "Ba2": "4 H at 2.69 Å and 5 Cl (1 at 3.12 and 4 at 3.26 Å)", "Ba3": "4 H at 2.62 Å and 5 Cl (1 at 3.25 and 4 at 3.30 Å) [1 more Cl at 3.84 Å]", "Ba4": "4 H at 2.63 Å and 4 I at 3.48 Å [BaH₄I₄ square antiprism]", "H1 and H2": "4 Ba at 2.62 to 2.69 Å", "I": "5 Ba (4 at 3.48 and 1 at 3.55 Å)", "Cl1 and Cl2": "5 Ba at 3.12 to 3.30 Å", "Cl3": "4 Ba at 3.28 Å"}, "lowest_mixture_of_other_formulas": [{"formula": "BaHCl", "space_group": "P4/nmm", "share_of_atoms": 0.75, "formation_energy_eV_per_atom": -1.915, "structure_is_from": "the Materials Project"}, {"formula": "BaHI", "space_group": "P4/nmm", "share_of_atoms": 0.25, "formation_energy_eV_per_atom": -1.47, "structure_is_from": "the Materials Project"}], "energy_above_that_mixture_meV_per_atom": 19}, "notes_on_the_results": {"notes": ["Through its 4 H, 1 I and 4 Cl, Ba1 shares faces with 4 Ba, edges with 4 Ba, and corners with 8 Ba. Through their 4 H and 5 Cl, Ba2 and Ba3 each share faces with 4 Ba, edges with 8 Ba, and corners with 4 Ba. Through its 4 H and 4 I, Ba4 shares faces with 4 Ba, edges with 4 Ba, and corners with 8 Ba.", "No moments survive from a start with parallel spins.", "The band gap is direct, at Γ."], "on_the_method": {"known_error": "On compounds with a large volume per atom in our tests, it missed measured formation enthalpies by 0.06 eV per atom and volumes by 1.7% on average. Its competing phases and elements may have used any of our builds. Put on one zero, their energies agreed within 0.13 meV per atom in nine of ten, but about one magnetic run in fifty ended in another state."}}, "run_times": {"relaxation_and_ground_state": ["The learned potential PET-MAD, first guess at the structure, which DFT may not use (12 atoms): 11 s on 4 vCPUs (Intel Xeon).", "r²SCAN+rVV10 single point, 3 runs (12 atoms): from 6 s (32 k-points) to 10 s (144 k-points) on 4 vCPUs (AMD EPYC), summing to 26 s.", "r²SCAN+rVV10 relaxation (12 atoms, 32 k-points, 6 steps): 12 s on 4 vCPUs (AMD EPYC).", "r²SCAN+rVV10 single point with band energies (12 atoms, 32 k-points, bands at 42 k-points): 7 s on 16 vCPUs (Intel Xeon).", "r²SCAN+rVV10 single point with band energies (12 atoms, 32 k-points, bands at 3 k-points): 5 s on 4 vCPUs (AMD EPYC).", "r²SCAN+rVV10+SOC single point with band energies (12 atoms, 32 k-points, bands at 10 k-points): 12 s on 16 vCPUs (Intel Xeon).", "Together these used 8.7 vCPU-minutes."]}}